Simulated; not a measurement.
{"formula": "LaYSe3", "space_group": "Pnma", "property": "Bader charges", "method": {"name": "r²SCAN+rVV10, with Bader's analysis of the density", "program": "our DFT code", "known_error": "In our tests on over 100 crystals, our DFT code's and VASP's mean charges of an element differed by 0.01 e in the median, and by about 0.3 e at most, in perchlorates, where our DFT code's match a calculation with all the electrons."}, "notes": ["Sites are numbered by element in the order of the structure's list, and are given only where an element's atoms differ by 0.05 e or more.", "A Bader charge is not an oxidation state: in a salt it's usually smaller, and in an alloy it also counts how the atoms share the space.", "Our own script averages the atoms' charges, and gives any maximum of the density on a bond between two like atoms of a non-metal or metalloid to those atoms."], "caution": "The crystal's structure or ground state is in some doubt; see the notes after the results.", "values": {"mean_charges_e": {"La": 1.83, "Y": 1.97, "Se": -1.27}, "charges_of_unlike_sites_e": {"Se1": -1.29, "Se2": -1.24, "Se3": -1.27}, "mean_basin_volumes_Å3": {"La": 21.2, "Y": 15.3, "Se": 31.5}}, "structure": {"cell": {"a": 7.782, "b": 4.198, "c": 16.047}, "sites": [["La", "4c", 0.1396, 0.25, 0.2001], ["Y", "4c", 0.272, 0.25, 0.9567], ["Se", "4c", 0.0099, 0.25, 0.3951], ["Se", "4c", 0.1526, 0.25, 0.7846], ["Se", "4c", 0.3742, 0.25, 0.5602]], "relaxed_in": "r²SCAN+rVV10", "starting_structure": "a calculated one from the Alexandria database"}, "ground_state": {"method": "r²SCAN+rVV10", "program": "our DFT code", "energy_above_hull_meV_per_atom": 3, "magnetic_order": "none"}, "notes_on_the_results": {"notes": ["The remaining notes are on the crystal's structure and ground state.", "At its size, the gap in r²SCAN+rVV10 is typically 20 to 40% too narrow, by our tests, and can be under half the real one."]}, "run_times": {"this_property": ["Our DFT code, r²SCAN+rVV10 single point with Bader charges (20 atoms, 80 k-points): 21 s on 16 vCPUs (AMD EPYC)."]}}